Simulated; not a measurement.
{"formula": "BaAuAs", "space_group": "P6_3/mmc", "property": "relaxed structure and formation energy", "method": {"name": "r²SCAN+rVV10", "program": "dft", "known_error": "On compounds with a large volume per atom in our tests, it missed measured formation enthalpies by 0.06 eV per atom and volumes by 1.7% on average. Its competing phases and elements may have used any of our builds. Put on one zero, their energies agreed within 0.13 meV per atom in nine of ten, but about one magnetic run in fifty ended in another state."}, "notes": ["A learned potential took the relaxation's first steps, and DFT finished it. No distortion of lower symmetry was looked for, except any that an order of spins or orbitals brings, so the crystal may be unstable against one.", "The values with spin–orbit coupling rest on a further run, with no atom moved. All the others leave it out.", "The hull is built from a list of measured and predicted phases of these elements, in the same method. Most of those were relaxed by a learned potential and then loosely by DFT, which in a few left the potential's cell as it was.", "In our tests the cohesive energies of 22 transition metals missed by 0.4 eV per atom on average, and a compound carries its elements' errors in proportion.", "The states at the Fermi level are averaged over about 0.1 eV.", "The formation energy is relative to bcc Ba, fcc Au and grey As.", "Our list of phases has no other structure of this formula, so none was compared."], "structure": {"cell": {"a": 4.553, "c": 9.032}, "sites": [["Ba", "2a", 0, 0, 0], ["Au", "2c", "1/3", "2/3", 0.25], ["As", "2d", "1/3", "2/3", 0.75]], "relaxed_in": "r²SCAN+rVV10", "before_relaxation": {"source": "a calculated one from the Materials Project", "space_group": "P6_3/mmc", "cell": {"a": 4.581, "c": 9.168}, "sites": [["Ba", "2a", 0, 0, 0], ["Au", "2c", "1/3", "2/3", 0.25], ["As", "2d", "1/3", "2/3", 0.75]]}}, "values": {"formation_energy_eV_per_atom": -1.08, "energy_above_hull_meV_per_atom": 0, "cohesive_energy_eV_per_atom": 4.11, "band_gap_eV": 0.0, "states_at_fermi_level_per_eV_per_atom": 0.03, "unenhanced_sommerfeld_coefficient_mJ_per_K2_per_mol_of_atoms": 0.08, "density_g_per_cm3": 8.38, "volume_Å3_per_atom": 27.03, "magnetic_order": "none", "formation_energy_with_spin_orbit_eV_per_atom": -1.082, "band_gap_with_spin_orbit_eV": 0.0, "states_at_fermi_level_with_spin_orbit_per_eV_per_atom": 0.04, "dimensions_of_bonding": 3, "is_polar": false, "nearest_neighbours_Å": {"Au–As": 2.63, "Ba–Au": 3.47}, "neighbours": {"Ba": "6 Au at 3.47 Å and 6 As at 3.47 Å [BaAs₆ octahedron, angles 82 to 98°]", "Au": "3 As at 2.63 Å and 6 Ba at 3.47 Å [AuAs₃ trigonal plane]", "As": "3 Au at 2.63 Å and 6 Ba at 3.47 Å"}, "lowest_mixture_of_other_formulas": [{"formula": "Ba3As4", "space_group": "Fdd2", "share_of_atoms": 0.538, "formation_energy_eV_per_atom": -1.213, "structure_is_by_analogy": true}, {"formula": "BaAu5", "space_group": "P6/mmm", "share_of_atoms": 0.308, "formation_energy_eV_per_atom": -0.462, "structure_is_from": "the Materials Project"}, {"formula": "Ba2Au3As", "space_group": "Fmmm", "share_of_atoms": 0.154, "formation_energy_eV_per_atom": -0.886, "structure_is_from": "Alexandria"}], "energy_above_that_mixture_meV_per_atom": -148}, "notes_on_the_results": {"notes": ["Through its 6 As, Ba shares faces with 2 Ba, edges with 6 Ba and 6 Au, and corners with 12 Ba (Ba–As–Ba 135°) and 6 Au. Through its 3 As, Au shares edges with 6 Ba, and corners with 6 Ba and 6 Au (Au–As–Au 120°).", "The relaxed crystal is itself among the listed phases, one from the Materials Project, and the Materials Project or the COD lists a sample in its space group.", "No lower state came from starting with parallel spins.", "It has no gap, as the valence and conduction bands overlap, by at least 0.28 eV.", "With spin–orbit coupling it has no gap, as the valence and conduction bands overlap by at least 0.20 eV. Without it there is none, as they overlap by at least 0.28 eV. The two overlaps come from different k-points, so a change in them needn't all be the coupling's."]}, "run_times": {"relaxation_and_ground_state": ["r²SCAN+rVV10 single point, 5 runs (6 atoms): from 8 s (256 k-points, light settings) to 14 s (726 k-points) on 4 vCPUs, summing to 53 s.", "r²SCAN+rVV10 relaxation, 2 runs (6 atoms): 11 s (196 k-points, 5 steps) and 12 s (256 k-points, 2 steps) on 4 vCPUs (AMD EPYC).", "r²SCAN+rVV10 single point with band energies, 2 runs (6 atoms, 405 k-points): 8 s (bands at 147 k-points) and 10 s (bands at 373 k-points) on 16 vCPUs (AMD EPYC).", "r²SCAN+rVV10 single point with band energies, 2 runs (6 atoms, 405 k-points): 10 s (bands at 18 k-points) and 11 s (bands at 21 k-points) on 4 vCPUs.", "r²SCAN+rVV10 single point with density of states (6 atoms, 196 k-points, 1,568-point k-mesh for the density of states): 16 s on 4 vCPUs (Intel Xeon).", "r²SCAN+rVV10+SOC single point with density of states (6 atoms, 196 k-points, 1,568-point k-mesh for the density of states): 52 s on 16 vCPUs (AMD EPYC).", "r²SCAN+rVV10+SOC single point with band energies (6 atoms, 196 k-points, bands at 10 k-points): 7 s on 16 vCPUs (AMD EPYC).", "Together these used 28 vCPU-minutes."]}}